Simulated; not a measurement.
{"formula": "Ca6PtAs2", "space_group": "P-62m", "property": "orbital make-up of the electronic states", "method": {"name": "r²SCAN+rVV10, with Löwdin's projections of the states", "program": "our DFT code", "known_error": "In our tests on 61 crystals, our DFT code and VASP agreed within 0.05 eV on a centre and 1 point on a share nine times in ten, but another choice of orbitals often changes a share by 10 to 60% of itself, and typically moves a centre by 0.1 eV, or by 0.3 for an early metal's d and 0.7 for a metal's p."}, "notes": ["Our DFT code projects the states on free atoms' orbitals, made orthogonal by Löwdin's method, and our own script averages over energy, so counts and shares are approximate.", "A shell's centre is the mean energy of the middle 80% of its filled states, over all its element's atoms, and its marks are the means around their 10% and 90% points. Its count includes its share of the bonds, so a formally empty shell has one too.", "Energies are from the Fermi level, and states are counted down to −12 eV, or −17 for As 4s and As 4p. A shell may have gaps between its marks, so its centre is a mean and needn't be a level. Weight in a distant band can pull a mark far out, and the centre too.", "Densities of states are of both spins, and are converged to about 5%, except beside narrow peaks and in dips. Those at the Fermi level are averaged over about 0.1 eV, so beside a steep edge they take in its tail.", "The empty d shell of Ca is projected on for the shares, and not for the counts.", "The d shell of Ca is wide enough to take in part of the neighbours' states, so its weight at the Fermi level can be too high.", "These states are calculated without spin–orbit coupling, which would split Pt 5d."], "caution": "Some of these results are doubtful; see the notes after them.", "structure": {"cell": {"a": 7.849, "c": 4.438}, "sites": [["Ca", "3f", 0.4113, 0, 0], ["Ca", "3g", 0.7464, 0, 0.5], ["Pt", "1a", 0, 0, 0], ["As", "2d", "1/3", "2/3", 0.5]], "relaxed_in": "r²SCAN+rVV10", "starting_structure": "a calculated one from the Alexandria database"}, "values": {"filled_shells": {"Pt 5d": {"electrons_per_atom": 9.5, "centre_eV": -2.96, "lower_mark_eV": -3.3, "upper_mark_eV": -2.7}, "As 4s": {"electrons_per_atom": 1.8, "centre_eV": -10.7, "lower_mark_eV": -10.9, "upper_mark_eV": -9.0}, "As 4p": {"electrons_per_atom": 5.0, "centre_eV": -2.66, "lower_mark_eV": -3.6, "upper_mark_eV": -1.6}}, "states_at_the_fermi_level_per_eV_per_atom": 0.43, "mean_states_per_eV_per_atom_in_ranges_from_the_fermi_level": {"−1.5 to 0 eV": 0.3, "−0.3 to 0 eV": 0.53, "0 to 0.3 eV": 0.35, "0 to 1.5 eV": 0.64}, "shares_at_the_fermi_level_percent": {"Ca 3d": 49, "As 4p": 7, "Pt 5d": 1, "the rest": 42}, "states_at_the_fermi_level_per_eV_per_atom_of_its_element": {"Ca 3d": 0.32, "Pt 5d": 0.047, "As 4s": 0.008, "As 4p": 0.14}}, "ground_state": {"method": "r²SCAN+rVV10", "program": "our DFT code", "energy_above_hull_meV_per_atom": 57, "magnetic_order": "ferromagnetic", "kind_of_order_is_decided_in_this_method": false}, "notes_on_the_results": {"notes": ["Within 1.5 eV of the Fermi level the density of states, per eV and atom and averaged over about 0.1 eV, is highest (1.50) at +1.40 eV. Unaveraged, it is under 0.002, as in a gap or a very light band, from about −1.48 to −1.13 eV.", "The rest of the states lies in shells that aren't named, such as most elements' outer s, or in no orbital, as between the atoms. At the Fermi level it is so large that the named shells are a poor description. Most metals' empty p shells aren't projected on, so their neighbours' counts and shares take in part of that weight.", "The remaining notes are on the crystal's structure and ground state.", "The magnetic order is undecided, since a rougher run with opposed spins, which are slight within the atomic spheres, ended near or below parallel spins and wasn't followed up. DFT often gives a metal weak moments that the real one lacks, so this one's may not be real."]}, "run_times": {"this_property": ["Our DFT code, r²SCAN+rVV10 single point with density of states, 2 runs (9 atoms, 288 k-points, 1,500-point k-mesh for the density of states, spin-polarised): 68 to 72 s each on 16 vCPUs (AMD EPYC).", "Of these, the runs added for the analysis of the shells (methods run: r²SCAN+rVV10) used 18 vCPU-minutes.", "Of these, the runs added for the analysis of the Fermi level (methods run: r²SCAN+rVV10) used 19 vCPU-minutes.", "A calculation may also rest on runs that weren't added for it."]}}